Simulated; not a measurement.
{"formula": "Ca6MgAg5", "space_group": "P2/m", "property": "electric field gradients and quadrupole couplings", "method": {"name": "r²SCAN", "program": "dft", "known_error": "In our tests on 74 crystals, 83 quadrupole couplings of various elements lay typically 10% from the measured ones, and within 25% four times in five, though small ones can be far off."}, "caution": "Some of these results are doubtful; see the notes after them.", "values": {"sites": null}, "structure": {"cell": {"a": 5.24, "b": 7.503, "c": 8.301, "beta": 107.63}, "sites": [["Ca", "2i", 0, 0.2638, 0], ["Ca", "4o", 0.327, 0.2526, 0.6569], ["Mg", "1d", 0.5, 0, 0], ["Ag", "1e", 0.5, 0.5, 0], ["Ag", "2m", 0.1556, 0, 0.3065], ["Ag", "2n", 0.1697, 0.5, 0.3341]], "relaxed_in": "r²SCAN", "starting_structure": "a calculated one from the Alexandria database"}, "ground_state": {"method": "r²SCAN", "program": "dft", "energy_above_hull_meV_per_atom": 52, "magnetic_order": "none"}, "notes_on_the_results": {"notes": ["The gradients are for atoms at rest. Vzz is the tensor's principal value of largest size, in 10²¹ V/m², and η its asymmetry. C_Q is the size of eQVzz/h, for ²⁵Mg, which has spin 5/2 and Q = +199 mb (Stone, IAEA, INDC(NDS)-0833, 2021). A site's number counts its element's sites in the structure's order. None is given as a value, since a gradient at Mg didn't settle.", "The gradient at Mg didn't settle, since its Vzz of about −0.18 changes by 0.05 on a coarser mesh of k-points.", "Vzz at other sites: Ca1 −0.21, Ca2 +0.31 (with η = 0.89, so of unsure sign), Ag1 +3.31 (with η = 0.94, so of unsure sign), Ag2 −1.73 (with η = 0.93, so of unsure sign), Ag3 −0.39. Vzz at Ag3 is unsure, since it changes much with the k-points.", "At another element's site that isn't called unsure, a coarser mesh of k-points may change the gradient by up to a quarter, or by 0.04 × 10²¹ V/m² where it is small."]}, "run_times": {"this_property": ["r²SCAN single point with electric field gradients, 2 runs (12 atoms): 22 s (300 k-points) and 28 s (576 k-points) on 16 vCPUs (AMD EPYC)."]}}